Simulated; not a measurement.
{"formula": "Eu2Tc2O7", "space_group": "Fd-3m", "property": "relaxed structure and formation energy", "method": {"name": "r²SCAN", "program": "dft", "known_error": "On oxides and halides in our tests, it missed measured formation enthalpies by 0.07 eV per atom and volumes by 1% on average. Its competing phases and elements may have used any of our builds. Put on one zero, their energies agreed within 0.13 meV per atom in nine of ten, but about one magnetic run in fifty ended in another state."}, "notes": ["A learned potential took the relaxation's first steps, and DFT finished it. No distortion of lower symmetry was looked for, except any that an order of spins or orbitals brings, so the crystal may be unstable against one.", "The hull is built from a list of measured and predicted phases of these elements, in the same method. Most of those were relaxed by a learned potential and then loosely by DFT, which in a few left the potential's cell as it was.", "In our tests the cohesive energies of 22 transition metals missed by 0.4 eV per atom on average, and a compound carries its elements' errors in proportion.", "The density takes Tc's mass number as 98.", "A label such as O1 counts that element's sites, in the structure's order.", "The formation energy is relative to distorted bcc Eu (antiferromagnetic in r²SCAN), hcp Tc and O₂ molecules.", "Our list of phases has no other structure of this formula, so none was compared.", "r²SCAN can make the volume of a compound of divalent Eu 5% too small. It also binds trivalent Eu too weakly, by about 0.6 eV for each Eu atom beyond its usual error, in our test against measurement.", "Technetium has no stable isotope, so this crystal is radioactive.", "r²SCAN can give a metal moments that are too large, or that the real one lacks, and can choose the wrong order."], "caution": "Some of these results are doubtful; see the notes after them.", "structure": {"origin_choice": 2, "cell": {"a": 10.36}, "sites": [["Eu", "16c", 0, 0, 0], ["Tc", "16d", 0.5, 0.5, 0.5], ["O", "8a", 0.125, 0.125, 0.125], ["O", "48f", 0.4226, 0.125, 0.125]], "relaxed_in": "r²SCAN", "before_relaxation": {"source": "a guess, made by putting other elements into another crystal's structure, and relaxing or resizing it with learned potentials", "space_group": "Fd-3m", "origin_choice": 2, "cell": {"a": 10.36}, "sites": [["Eu", "16c", 0, 0, 0], ["Tc", "16d", 0.5, 0.5, 0.5], ["O", "8a", 0.125, 0.125, 0.125], ["O", "48f", 0.4213, 0.125, 0.125]]}}, "values": {"formation_energy_eV_per_atom": -2.461, "energy_above_hull_meV_per_atom": 0, "cohesive_energy_eV_per_atom": 5.8, "band_gap_eV": 0.0, "states_at_fermi_level_per_eV_per_atom": 0.79, "unenhanced_sommerfeld_coefficient_mJ_per_K2_per_mol_of_atoms": 1.87, "density_g_per_cm3": 7.31, "volume_Å3_per_atom": 12.63, "magnetic_order": "ferrimagnetic", "kind_of_order_is_decided_in_this_method": false, "net_moment_μB_per_formula_unit": 15.0, "dimensions_of_bonding": 3, "is_polar": false, "nearest_neighbours_Å": {"Tc–O": 2.0, "Eu–O": 2.24}, "neighbours": {"Eu": "8 O (2 at 2.24 and 6 at 2.56 Å, the nearest two 180° apart)", "Tc": "6 O at 2.00 Å [TcO₆ octahedron, angles 84 to 96°]", "O1": "4 Eu at 2.24 Å", "O2": "2 Tc at 2.00 Å (133° apart) and 2 Eu at 2.56 Å"}, "shortest_distances_of_other_pairs_Å": {"Eu–Eu": 3.66, "Eu–Tc": 3.66, "Tc–Tc": 3.66}, "lowest_mixture_of_other_formulas": [{"formula": "Eu3TcO7", "space_group": "Cmcm", "share_of_atoms": 0.5, "formation_energy_eV_per_atom": -2.735, "structure_is_by_analogy": true}, {"formula": "TcO2", "space_group": "Pbcn", "share_of_atoms": 0.273, "formation_energy_eV_per_atom": -1.669, "structure_is_by_analogy": true}, {"formula": "EuTcO3", "space_group": "Pnma", "share_of_atoms": 0.227, "formation_energy_eV_per_atom": -2.437, "structure_is_by_analogy": true}], "energy_above_that_mixture_meV_per_atom": -84}, "notes_on_the_results": {"notes": ["The states at the Fermi level are averaged over about 0.1 eV. Its bands overlap so little that this average may be what gives it most of them, so they and the Sommerfeld coefficient are only rough.", "Through its 8 O, Eu shares edges with 6 Eu and 6 Tc. Through its 6 O, Tc shares edges with 6 Eu, and corners with 6 Tc (Tc–O–Tc 133°).", "The relaxed crystal is itself among the listed phases, one built by analogy with a form of Sm₂Tc₂O₇.", "Its Eu has a moment of about 6 μB, which marks it as trivalent, or nearly so. The real trivalent ion has no moment in its ground state, since its orbital moment, which is left out here, cancels its spin. r²SCAN also puts its one empty majority-spin 4f level at or just above the Fermi level, which closes any real gap or makes it far too narrow.", "The magnetic order is undecided, since the lowest states are too close to rank with confidence.", "In its magnetic order, a distortion strains the crystal by up to 0.4% and shifts atoms by up to 0.01 Å, which is averaged out in the structure that is given.", "It has no gap, as the valence and conduction bands overlap, by at least 0.04 eV. r²SCAN puts europium's filled 4f states too high, which often closes a gap, and then makes its magnetic order unreliable. In that functional the crystal's electrons nearly fill whole bands, so the real one may well be a semiconductor."]}, "run_times": {"relaxation_and_ground_state": ["The learned potential PET-OMat, first guess at the structure, which DFT may not use (22 atoms): 10 s on 4 vCPUs (AMD EPYC).", "r²SCAN single point, 22 runs (22 atoms, spin-polarised): from 18 s (50 k-points, light settings) to 58 s (4×4×4 k-mesh, light settings) on 4 vCPUs (Intel Xeon), summing to 13 min.", "r²SCAN single point, 20 runs (spin-polarised): from 7 s to 45 s (both of those: 22 atoms, 4×4×4 k-mesh, light settings) on 16 vCPUs, summing to 6.5 min.", "r²SCAN relaxation, 4 runs (22 atoms, 5×5×5 k-mesh, spin-polarised): from 11 s (6 steps) to 44 s (5 steps) on 16 vCPUs, summing to 2.1 min.", "r²SCAN single point with band energies, 3 runs (22 atoms, 7×7×7 k-mesh, spin-polarised): from 18 s (bands at 11 k-points) to 41 s (bands at 32 k-points) on 16 vCPUs, summing to 84 s.", "Together these used 3.5 vCPU-hours."]}}